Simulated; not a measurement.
{"formula": "Fe7O8", "space_group": "P-1", "property": "refractive index and optical absorption", "method": {"name": "r²SCAN+U by independent particles, moved to HSE06's gap, without excitons, local fields, phonons or spin–orbit coupling", "program": "dft", "known_error": "We have no test on magnets, and in our tests on 54 other crystals with direct gaps over 1.2 eV, it missed the refractive index measured below the gap by 3% on average."}, "notes": ["Those differ slightly, which adds to the error of any difference between the runs, and can by itself fail a check.", "In a magnet one shift for all transitions is crude, and those within an ion's own shell, which colour many such crystals, are missing.", "The onsets share the error of HSE06's gap. In our tests on 44 magnetic insulators of 3d metals, HSE06 missed the measured gap, mostly an edge of absorption, by 0.7 eV on average, and was usually too wide.", "Coordinates of k are in the reciprocal axes of the conventional cell.", "The remaining notes are on the crystal's structure and ground state.", "In our tests on oxides, the gap in r²SCAN with a U missed measured ones by 0.5 eV on average, and was about as often too wide as too narrow.", "r²SCAN+U can choose the wrong magnetic order, or give one to a crystal that really has none."], "caution": "Some of these results are doubtful; see the notes after them.", "values": {"refractive_index_at_long_wavelengths": 2.32, "electronic_permittivity": 5.39, "refractive_index_at_589_nm": 2.26, "refractive_index_at_589_nm_by_polarisation": {"at 54° from b": 2.02, "at 43° from b": 2.36, "at 24° from a": 2.41}, "birefringence_at_long_wavelengths": 0.17, "birefringence_at_589_nm": 0.391, "abbe_number": null, "onset_of_direct_absorption_at_1_per_μm_eV": 1.49, "onset_above_band_gap_eV": 0.11, "onset_of_direct_absorption_at_10_per_μm_eV": 1.83, "direct_absorption_at_589_nm_per_μm": 3.9, "efficiency_of_an_ideal_solar_cell_0.5_μm_thick_by_direct_absorption_percent": 28.8}, "structure": {"cell": {"a": 6.045, "b": 6.045, "c": 10.505, "alpha": 74.01, "beta": 73.46, "gamma": 60.71}, "sites": [["Fe", "1a", 0, 0, 0], ["Fe", "1b", 0, 0, 0.5], ["Fe", "1c", 0, 0.5, 0], ["Fe", "1d", 0.5, 0, 0], ["Fe", "1e", 0.5, 0.5, 0], ["Fe", "1f", 0.5, 0, 0.5], ["Fe", "1g", 0, 0.5, 0.5], ["Fe", "1h", 0.5, 0.5, 0.5], ["Fe", "2i", 0.2408, 0.2589, 0.2512], ["Fe", "2i", 0.251, 0.7552, 0.7514], ["Fe", "2i", 0.254, 0.752, 0.2505], ["O", "2i", 0.1161, 0.1486, 0.1183], ["O", "2i", 0.1229, 0.6558, 0.6218], ["O", "2i", 0.1305, 0.1276, 0.6073], ["O", "2i", 0.1417, 0.6378, 0.1151], ["O", "2i", 0.3516, 0.8814, 0.3812], ["O", "2i", 0.3666, 0.3745, 0.893], ["O", "2i", 0.3819, 0.3577, 0.3821], ["O", "2i", 0.3988, 0.8351, 0.8742]], "relaxed_in": "r²SCAN+U (U = 2.5 eV on Fe)", "starting_structure": "a calculated one from the Materials Project"}, "ground_state": {"method": "r²SCAN+U", "program": "dft", "energy_above_hull_meV_per_atom": 69, "magnetic_order": "ferrimagnetic"}, "notes_on_the_results": {"notes": ["Every transition is moved up by 0.47 eV, which makes the least direct gap 1.48 eV, as in HSE06. The band gap in HSE06 is 1.38 eV, and without phonons nothing is absorbed between the two.", "The transition across r²SCAN+U's least direct gap, at the zone-boundary point k = (0, 0.5, 0.5), is weak: its Kane energy 2|p|²/m is 0.03 eV, as a mean over polarisations. The first transition at that point whose mean Kane energy is 1 eV or more lies 2.67 eV higher.", "Some polarisation reaches 1 per μm at 1.48 eV, and at 1.79 eV all of them do, a spread of 0.31 eV. The first polarisation lies at 4° from b and the last at 35° from a, 87° apart.", "Up to 8 eV, the mean ε₂, smoothed, has peaks of 2.1 at 1.8 eV, 3.7 at 4.7 eV, 6.1 at 5.9 eV and 5.0 at 7.1 eV.", "Light of 589 nm lies above the direct gap, so the index there is the real part of a complex one, which we haven't tested and which can change fast with the wavelength. The mean index rises by 0.2292 from 656 to 486 nm, for an Abbe number of 5.5, which doesn't count, since the crystal absorbs at or near those wavelengths.", "Sunlight (AM1.5G) offers 33.7 mA/cm² above the band gap of 1.38 eV, of which a film 500 nm thick on a mirror, with no reflection at its front, absorbs 29.0 by direct transitions. With only the radiative loss of a perfect absorber with that gap, a film's efficiency would be 28.8%.", "The remaining notes are on the crystal's structure and ground state.", "The lowest calculated mixture of competing phases rests on the fitted energy of Fe, with which that metal's compounds are usually off by 0.1 eV for each of its atoms, and seldom by over 0.3. Alloys and other metal-rich compounds of Fe are left out in r²SCAN+U, and one of them might lower the mixture."]}, "run_times": {"this_property": ["HSE06 single point with band energies (30 atoms, 24 k-points, bands at 5 k-points, spin-polarised): 3.1 min on 16 vCPUs (AMD EPYC).", "PBEsol+U single point, 2 runs (30 atoms, 12 k-points, spin-polarised): 22 to 33 s each on 4 vCPUs (AMD EPYC).", "PBEsol+U search for the lowest filling of the orbitals (30 atoms, 12 k-points, spin-polarised, light settings): 3.0 min on 4 vCPUs (AMD EPYC).", "HSE06 single point with band energies (30 atoms, 24 k-points, bands at 5 k-points, spin-polarised): 23 min on 16 vCPUs (AMD EPYC).", "r²SCAN+U single point with independent-particle optics, 2 runs (30 atoms, 108 k-points, spin-polarised): 4.6 min (1 k-point for the optics, 107 empty bands) and 96 min (146 empty bands) on 16 vCPUs (AMD EPYC).", "Together these used 34 vCPU-hours."]}}